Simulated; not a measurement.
{"formula": "Al2AsS4", "space_group": "P4/nnc", "property": "electric field gradients and quadrupole couplings", "method": {"name": "r²SCAN", "program": "dft", "known_error": "In our tests on 74 crystals, 83 quadrupole couplings of various elements lay typically 10% from the measured ones, and within 25% four times in five, though small ones can be far off."}, "notes": ["The gradients are for atoms at rest. Vzz is the tensor's principal value of largest size. A coupling is the size of eQVzz/h, for the isotope's tabulated quadrupole moment Q (Stone, IAEA, INDC(NDS)-0833, 2021). A site's number counts its element's sites in the structure's order.", "The remaining notes are on the crystal's structure and ground state.", "The gap in r²SCAN is typically 20 to 30% too narrow, by our tests."], "caution": "Some of these results are doubtful; see the notes after them.", "values": {"sites": {"Al1": {"Vzz_1e21_V_per_m2": 1.33, "asymmetry": 0.64, "isotope": "27Al", "quadrupole_coupling_size_MHz": 4.71, "highest_NQR_line_MHz": 1.32}, "Al2": {"Vzz_1e21_V_per_m2": -1.14, "asymmetry": 0.0, "isotope": "27Al", "quadrupole_coupling_size_MHz": 4.03, "highest_NQR_line_MHz": 1.21}, "As": {"Vzz_1e21_V_per_m2": -22.7, "asymmetry": 0.0, "Vzz_axis": "along c (towards a neighbouring As)", "isotope": "75As", "quadrupole_coupling_size_MHz": 171, "highest_NQR_line_MHz": 85.3}, "S": {"Vzz_1e21_V_per_m2": -5.25, "asymmetry": 0.85, "isotope": "33S", "quadrupole_coupling_size_MHz": 8.8, "highest_NQR_line_MHz": 4.9}}}, "structure": {"origin_choice": 2, "cell": {"a": 7.236, "c": 11.973}, "sites": [["Al", "4c", 0.25, 0.75, 0.75], ["Al", "4d", 0.25, 0.75, 0], ["As", "4e", 0.25, 0.25, 0.1377], ["S", "16k", 0.0756, 0.5923, 0.6261]], "relaxed_in": "r²SCAN", "starting_structure": "a guess, made by putting other elements into another crystal's structure, and relaxing or resizing it with learned potentials"}, "ground_state": {"method": "r²SCAN", "program": "dft", "energy_above_hull_meV_per_atom": 61, "magnetic_order": "none"}, "notes_on_the_results": {"notes": ["By Löwdin's projections, As's p orbital along the axis of Vzz holds 1.06 electrons, and the two across it 0.80 each on average. These counts move charge from anions to cations, so they compare only between sites with like neighbours, and to about 0.03 electron. In our tests such counts followed large changes of a gradient, but not always those of about 10%.", "Where the asymmetry is near 1, Vzz's sign and axis say little."]}, "run_times": {"this_property": ["r²SCAN single point with electric field gradients (28 atoms, 64 k-points): 20 s on 4 vCPUs (AMD EPYC).", "r²SCAN single point (28 atoms, 64 k-points): 36 s on 4 vCPUs (AMD EPYC).", "Together these used 3.7 vCPU-minutes."]}}